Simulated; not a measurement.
{"formula": "ScPd", "space_group": "Pm-3m", "property": "relaxed structure and ground state", "method": {"name": "vdW-DF3-opt2", "program": "VASP 6.6.1", "in_general": "The crystal is relaxed with density functional theory in VASP, a plane-wave PAW code, using vdW-DF3-opt2, a nonlocal van der Waals functional, with spin. DFT starts from a learned potential's guess (PET-MAD or PET-OMat) where that lies near the starting structure, and from the starting structure too where the guess goes far. A few collinear magnetic orders are tried wherever a moment survives, and the relaxation keeps the starting symmetry unless such an order lowers it. All this is at 0 K, for perfectly ordered crystals, without zero-point energy, spin–orbit coupling or a Hubbard U. VASP gives the energies, forces and stresses, and our own optimiser moves the atoms and the cell, with the stress corrected for the finite cutoff."}, "values": {"volume_Å3_per_atom": 17.66, "density_g_per_cm3": 7.12, "formation_energy_eV_per_atom": -0.925, "band_gap_eV": 0.0, "magnetic_order": "none"}, "structure": {"cell": {"a": 3.281}, "sites": [["Sc", "1a", 0, 0, 0], ["Pd", "1b", 0.5, 0.5, 0.5]], "relaxed_in": "vdW-DF3-opt2", "starting_structure": "a measured one from the Crystallography Open Database", "before_relaxation": {"space_group": "Pm-3m", "cell": {"a": 3.283}, "sites": [["Sc", "1a", 0, 0, 0], ["Pd", "1b", 0.5, 0.5, 0.5]]}}, "measured": ["Measured at an unlisted temperature: a = 3.283 Å (Transactions of the Metallurgical Society of AIME 224, 1082, 1962; COD 1523179). The relaxed volume is 0.2% smaller."], "notes_on_the_results": {"notes": ["Relaxed ScPd: space group Pm-3m, 2 atoms in the primitive cell, 17.66 Å³ per atom, 7.12 g/cm³", "Neighbours: Sc has 8 Pd at 2.84 Å and 6 Sc at 3.28 Å. Pd has 8 Sc at 2.84 Å and 6 Pd at 3.28 Å.", "Formation energy: −0.925 eV per atom, from hcp Sc (space group P6_3/mmc) and fcc Pd (space group Fm-3m, ferromagnetic in vdW-DF3-opt2, unlike the real metal).", "Magnetism: no moments. No lower state came from starting with parallel spins.", "Band gap (vdW-DF3-opt2): none, so it is a metal. The density of states at the Fermi level, averaged over about 0.1 eV, is 0.68 per eV per atom."]}, "run_times": {"this_calculation": ["VASP, vdW-DF3-opt2 single point, 3 runs (2 atoms, light settings): from 12 s (1,024 k-points) to 39 s (1,024 k-points, spin-polarised) on 16 vCPUs, summing to 77 s.", "The learned potential PET-OMat, finite-difference Hessian to precondition DFT's relaxation, 2 runs (2 atoms): 8 to 9 s each on 4 vCPUs (AMD EPYC).", "VASP, vdW-DF3-opt2 relaxation, 2 runs (2 atoms, 3 steps): 40 s (1,372 k-points) and 47 s (3,456 k-points) on 16 vCPUs.", "VASP, vdW-DF3-opt2 single point with band energies (2 atoms, 1,372 k-points, bands at 140 k-points): 22 s on 16 vCPUs (Intel Xeon).", "Together these used 51 vCPU-minutes."]}}